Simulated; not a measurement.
{"formula": "Mg2Ga2Te2S3", "space_group": "P-3m1", "property": "infrared spectrum", "method": {"name": "r²SCAN+rVV10, from the harmonic vibrations at Γ and the Born charges, with the response to a field in r²SCAN", "program": "dft", "known_error": "In our tests of r²SCAN on 200 measured infrared and Raman lines of 41 crystals, half of the frequencies were within 1.6% and nine in ten within 7%, soft ones worst, but no intensity was compared with a measurement."}, "notes": ["By symmetry, the optical modes are 4A1g + 4Eg, seen in Raman spectra alone; and 4A2u + 4Eu, seen in infrared spectra alone.", "Only a few kinds of bond are examined in naming a mode's motion, so it may also stretch others.", "The lines are at their harmonic, transverse frequencies. Stability away from Γ wasn't calculated. Intensities are areas, averaged over directions and for a mole of the formula as it's written. A relative one has the largest as 100, and is null where symmetry forbids the line. Brackets give the direction of the field that is absorbed. Only the main shares of the kinetic energy are given.", "The values leave out spin–orbit coupling.", "The remaining notes are on the crystal's structure and ground state.", "The gap in r²SCAN+rVV10 is typically 20 to 30% too narrow, by our tests.", "With spin–orbit coupling a gap in r²SCAN+rVV10 is usually too narrow, so it needn't be nearer the real one than the gap without."], "structure": {"cell": {"a": 3.939, "c": 16.008}, "sites": [["Mg", "2d", "1/3", "2/3", 0.0922], ["Ga", "2d", "1/3", "2/3", 0.6932], ["Te", "2d", "1/3", "2/3", 0.3878], ["S", "1a", 0, 0, 0], ["S", "2d", "1/3", "2/3", 0.83]], "relaxed_in": "r²SCAN+rVV10", "starting_structure": "a calculated one, made by putting other elements into a structure from the Materials Project or the Crystallography Open Database and relaxing it with the learned potential PET-OMat"}, "values": {"infrared_active_lines": 8, "strongest_line_cm-1": 234, "its_intensity_km_per_mol": 1418, "total_intensity_km_per_mol": 3284, "highest_polar_longitudinal_frequency_cm-1": 445, "lines": [{"frequency_cm-1": 30, "symmetry": "Eg", "relative_intensity": null, "raman_active": true, "kinetic_energy": "Te 63%, Ga 35%"}, {"frequency_cm-1": 53, "symmetry": "Eu (⊥ c)", "relative_intensity": 0, "raman_active": false, "kinetic_energy": "S 44%, Mg 30%, Te 18%"}, {"frequency_cm-1": 63, "symmetry": "A1g", "relative_intensity": null, "raman_active": true, "kinetic_energy": "Te 65%, Ga 25%"}, {"frequency_cm-1": 89, "symmetry": "Eg", "relative_intensity": null, "raman_active": true, "kinetic_energy": "S 58%, Mg 39%"}, {"frequency_cm-1": 125, "symmetry": "Eu (⊥ c)", "relative_intensity": 25, "raman_active": false, "kinetic_energy": "S 93%", "motion": "stretches Mg–S"}, {"frequency_cm-1": 147, "symmetry": "A2u (∥ c)", "relative_intensity": 0, "raman_active": false, "kinetic_energy": "Te 38%, S 31%, Mg 29%"}, {"frequency_cm-1": 185, "symmetry": "Eu (⊥ c)", "relative_intensity": 29, "raman_active": false, "kinetic_energy": "Ga 65%, Te 35%", "motion": "stretches Ga–Te"}, {"frequency_cm-1": 186, "symmetry": "Eg", "relative_intensity": null, "raman_active": true, "kinetic_energy": "Ga 64%, Te 36%", "motion": "stretches Ga–Te"}, {"frequency_cm-1": 199, "symmetry": "A1g", "relative_intensity": null, "raman_active": true, "kinetic_energy": "Ga 36%, Te 34%, S 22%", "motion": "shifts GaS groups"}, {"frequency_cm-1": 230, "symmetry": "A2u (∥ c)", "relative_intensity": 1, "raman_active": false, "kinetic_energy": "Ga 43%, S 39%"}, {"frequency_cm-1": 234, "symmetry": "Eu (⊥ c)", "relative_intensity": 100, "raman_active": false, "kinetic_energy": "Mg 54%, S 45%", "motion": "stretches Mg–S"}, {"frequency_cm-1": 240, "symmetry": "Eg", "relative_intensity": null, "raman_active": true, "kinetic_energy": "Mg 60%, S 40%", "motion": "stretches Mg–S"}, {"frequency_cm-1": 293, "symmetry": "A2u (∥ c)", "relative_intensity": 51, "raman_active": false, "kinetic_energy": "Mg 58%, S 40%", "motion": "stretches Mg–S"}, {"frequency_cm-1": 307, "symmetry": "A1g", "relative_intensity": null, "raman_active": true, "kinetic_energy": "Mg 86%", "motion": "stretches Mg–S"}, {"frequency_cm-1": 424, "symmetry": "A2u (∥ c)", "relative_intensity": 24, "raman_active": false, "kinetic_energy": "S 72%, Ga 28%", "motion": "stretches Ga–S"}, {"frequency_cm-1": 445, "symmetry": "A1g", "relative_intensity": null, "raman_active": true, "kinetic_energy": "S 70%, Ga 26%", "motion": "stretches Ga–S"}]}, "ground_state": {"method": "r²SCAN+rVV10", "program": "dft", "energy_above_hull_meV_per_atom": 22, "magnetic_order": "none"}, "notes_on_the_results": {"notes": ["The Born charges, as means over directions and each element's atoms, are 2.41 for Mg, 2.36 for Ga, −1.61 for Te and −2.11 for S. A line's dipole needn't follow from the mean Born charges, since their principal values run from −2.11 to −0.59 for Te and from −2.64 to −1.60 for S."]}, "run_times": {"this_property": ["r²SCAN+rVV10 finite-difference Γ-point phonons with their ground state (9 atoms, 98 k-points): 36 s on 16 vCPUs (Intel Xeon).", "r²SCAN DFPT permittivity and Born charges with their ground state (9 atoms, 98 k-points, 363-point k-mesh for the density and further k-points of its own for the field's response): 2.1 min on 4 vCPUs (AMD EPYC).", "Together these used 18 vCPU-minutes."]}}